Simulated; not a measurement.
{"material": "amorphous B₆₂Ge₂₀Ti₁₈ oxide", "family": "silicate glasses and oxynitrides", "design": {"base": "B", "second": "Ge", "second_percent": 20, "third": "Ti", "third_percent": 18, "fourth": null, "fourth_percent": 0, "nitrogen": 0}, "nominal_atomic_percent": {"B": 23.05, "Ge": 7.43, "O": 62.83, "Ti": 6.69}, "method": "One cell of this glass, which learned potentials quenched from the melt and DFT then relaxed. One cell's values scatter about the glass's. Springs kept the hot anions from pairing. So fast a quench leaves more disorder than a real glass has, and the composition may really crystallise or unmix. VASP then calculated the cells in r²SCAN+rVV10 at one k-point, without spin. A cell counts as relaxed if no force is over 0.15 eV/Å. A learned potential proposes how the ions follow a strain or a field, and directions in which it slides are pinned. That can leave one cell's modulus a fifth too high. The moduli are Voigt's averages, an upper bound. Neighbours are counted within 1.32 times the cation's usual distance to its three nearest anions, and their means are over the cations. The mean bond length averages each kind of bond's median. The formation energy is from the elements' crystals and molecules, whose runs had their own cutoff and k-meshes, with no correction. The electrons' responses are plain r²SCAN's. The spectrum is of independent electrons on a finer mesh, with the empty bands raised by HSE06's shift. Tauc's line is fitted where α is 30,000 to 200,000 per cm, and no gap is given where it ends well below the cells' lowest transitions. The index is at 633 nm, from ε∞ in a finite field, with that spectrum's dispersion.", "check_against_measurements": {"summary": "Against measurements on dense films and bulk glasses of oxides and oxynitrides, this method's mean error, and its root-mean-square error in a change, were: density 1% low and 5% (45 cases); Young's modulus 18% low and 21% (29 cases); index 1% high and 3% (34 cases); dielectric constant κ 3% low and 37% (76 cases); Tauc gap 13% low and 23% (31 cases, and 1 with no value). Over amorphous materials of all sorts, they were 1% high and 2% for 50 bond lengths, and 1% high and 13% for 53 coordination numbers. No formation energy or thermal conductivity was compared.", "properties": {"density": {"bar": "met", "least_change_taken_as_resolved": "12%"}, "Young's modulus": {"bar": "missed, with an error in a change of 21% (23% among films), against a bar of 11% and 64% for predicting no change", "least_change_taken_as_resolved": "26%"}, "refractive index": {"bar": "missed, with an error in a change of 4.1% among films, against a bar of 3.5% and 19% for predicting no change", "least_change_taken_as_resolved": "7%"}, "dielectric constant κ": {"bar": "missed, with an error in a change of 37% (45% among films), against a bar of 15% and 90% for predicting no change", "least_change_taken_as_resolved": "57%"}, "Tauc gap": {"bar": "missed, with an error in a change of 23%, against a bar of 9% and 39% for predicting no change", "least_change_taken_as_resolved": "26%"}, "mean bond length": {"bar": "missed, with an error in a change of 2.7% among films, against a bar of 2% and 22% for predicting no change", "least_change_taken_as_resolved": "4%"}, "mean coordination number": {"bar": "missed, with an error in a change of 13% (15% among films), against a bar of 10% and 69% for predicting no change", "least_change_taken_as_resolved": "17%"}}}, "atoms_in_the_cell": {"B": 24, "Ge": 7, "O": 64, "Ti": 7}, "density_g_per_cm3": 2.484, "youngs_modulus_gpa": 32.892, "mean_coordination": 3.474, "mean_bond_length_angstrom": 1.56, "formation_energy_ev_per_atom": -2.494, "bulk_modulus_gpa": 27.3, "shear_modulus_gpa": 12.659, "failures": [], "structure_from_the_learned_potential": {"cubic_cell_side_angstrom": 11.165, "positions_angstrom": {"B": [[8.825, 8.876, 10.504], [9.806, 5.628, 6.485], [9.326, 4.446, 9.562], [3.412, 6.37, 1.453], [0.381, 8.905, 1.33], [6.775, 1.314, 3.493], [4.622, 1.636, 7.766], [7.564, 1.746, 1.184], [10.083, 3.277, 5.773], [3.272, 3.634, 4.536], [9.035, 3.572, 1.657], [5.739, 6.769, 1.047], [2.58, 5.892, 10.254], [4.366, 8.809, 4.186], [8.212, 0.106, 10.481], [5.679, 3.473, 3.895], [3.261, 10.179, 9.139], [5.449, 3.763, 8.715], [1.332, 9.267, 10.311], [3.425, 10.581, 2.865], [0.331, 5.874, 9.329], [6.363, 10.176, 4.391], [0.041, 7.552, 7.551], [5.534, 10.576, 8.199]], "Ge": [[7.931, 8.047, 4.916], [1.692, 5.715, 3.512], [5.021, 6.256, 9.57], [1.327, 0.458, 1.555], [0.056, 2.844, 3.208], [1.167, 0.67, 9.683], [10.756, 7.909, 3.836]], "O": [[10.539, 6.761, 6.692], [9.95, 2.621, 2.037], [2.953, 10.979, 1.635], [1.023, 8.465, 0.201], [4.436, 2.96, 4.285], [5.562, 0.773, 8.255], [5.227, 4.525, 9.833], [9.707, 11.107, 7.009], [3.365, 0.229, 3.951], [6.74, 2.627, 3.853], [6.965, 6.473, 1.514], [1.329, 0.207, 6.019], [2.578, 9.173, 9.764], [10.428, 4.598, 5.808], [0.263, 10.235, 1.674], [7.131, 0.96, 2.22], [3.161, 5.0, 4.251], [5.82, 4.765, 3.574], [6.089, 6.746, 8.279], [5.27, 9.545, 4.921], [5.58, 7.206, 10.922], [0.815, 4.364, 2.879], [9.163, 3.108, 9.407], [3.974, 7.594, 4.593], [9.173, 7.201, 4.035], [0.224, 1.615, 8.607], [8.577, 0.298, 9.157], [4.498, 2.851, 8.355], [4.671, 6.671, 1.918], [11.025, 7.938, 2.124], [1.29, 5.467, 10.208], [1.109, 1.472, 2.952], [9.103, 7.811, 0.142], [7.418, 9.427, 3.95], [8.407, 5.215, 10.235], [6.534, 4.013, 7.918], [8.992, 8.77, 9.155], [3.293, 5.75, 0.257], [0.367, 8.838, 7.205], [8.364, 10.052, 11.08], [3.901, 9.316, 2.984], [6.403, 0.37, 4.391], [1.168, 1.418, 0.105], [7.726, 1.186, 11.128], [4.446, 9.836, 8.576], [0.811, 6.824, 4.489], [7.805, 3.099, 1.29], [2.33, 6.646, 2.211], [10.452, 5.056, 9.041], [10.844, 9.504, 4.515], [0.444, 10.246, 9.93], [2.796, 0.317, 9.116], [6.661, 9.921, 7.851], [3.29, 6.358, 9.184], [2.224, 2.939, 5.019], [6.663, 6.899, 5.274], [9.383, 2.68, 6.775], [8.495, 5.596, 6.788], [9.362, 4.899, 1.618], [3.878, 1.269, 6.682], [5.009, 5.247, 6.152], [10.473, 2.485, 4.736], [8.602, 8.743, 6.36], [0.495, 7.104, 8.756]], "Ti": [[2.702, 1.155, 5.348], [5.049, 6.08, 4.624], [9.598, 1.738, 8.282], [11.097, 10.235, 6.152], [8.454, 9.842, 7.799], [6.673, 5.604, 7.02], [8.505, 6.156, 0.608]]}}, "structure_relaxed_by_dft": {"cubic_cell_side_angstrom": 11.244, "positions_angstrom": {"B": [[8.961, 8.894, 10.572], [9.877, 5.696, 6.562], [9.368, 4.498, 9.641], [3.459, 6.447, 1.453], [0.375, 9.001, 1.403], [6.766, 1.275, 3.421], [4.582, 1.644, 7.693], [7.82, 1.746, 1.228], [10.17, 3.323, 5.815], [3.225, 3.664, 4.543], [9.207, 3.637, 1.671], [5.825, 6.779, 1.057], [2.595, 6.007, 10.324], [4.42, 8.812, 4.17], [8.483, 0.08, 10.598], [5.619, 3.447, 3.868], [3.269, 10.265, 9.259], [5.434, 3.788, 8.673], [1.324, 9.351, 10.441], [3.408, 10.595, 2.899], [0.305, 5.979, 9.444], [6.425, 10.193, 4.365], [11.242, 7.648, 7.642], [5.54, 10.662, 8.268]], "Ge": [[7.991, 8.074, 4.973], [1.745, 5.821, 3.557], [5.044, 6.282, 9.613], [1.339, 0.476, 1.605], [0.144, 2.936, 3.252], [1.153, 0.66, 9.78], [10.829, 7.97, 3.906]], "O": [[10.62, 6.824, 6.774], [10.167, 2.717, 2.022], [2.955, 11.039, 1.674], [1.007, 8.567, 0.264], [4.366, 2.954, 4.258], [5.525, 0.776, 8.165], [5.151, 4.531, 9.796], [9.693, 11.15, 7.038], [3.262, 0.095, 4.03], [6.659, 2.582, 3.789], [7.052, 6.541, 1.575], [1.212, 0.286, 6.057], [2.585, 9.274, 9.916], [10.49, 4.651, 5.899], [0.276, 10.332, 1.769], [7.238, 0.946, 2.176], [3.172, 5.046, 4.321], [5.779, 4.749, 3.574], [6.09, 6.779, 8.298], [5.361, 9.504, 4.896], [5.732, 7.134, 10.974], [0.859, 4.479, 2.901], [9.226, 3.162, 9.407], [4.012, 7.594, 4.57], [9.263, 7.219, 4.128], [0.17, 1.582, 8.704], [8.683, 0.269, 9.236], [4.508, 2.878, 8.252], [4.734, 6.717, 1.902], [11.089, 8.026, 2.19], [1.304, 5.583, 10.287], [1.173, 1.533, 2.987], [9.217, 7.806, 0.111], [7.546, 9.488, 4.013], [8.416, 5.215, 10.336], [6.568, 4.059, 7.945], [9.063, 8.802, 9.213], [3.333, 5.865, 0.236], [0.301, 8.942, 7.286], [8.592, 10.09, 11.176], [3.957, 9.352, 2.977], [6.36, 0.303, 4.276], [1.185, 1.406, 0.126], [8.226, 1.202, 0.058], [4.476, 9.929, 8.732], [0.86, 6.931, 4.54], [7.98, 3.113, 1.364], [2.385, 6.715, 2.229], [10.503, 5.146, 9.201], [10.86, 9.56, 4.607], [0.424, 10.316, 10.032], [2.775, 0.316, 9.173], [6.695, 10.015, 7.984], [3.313, 6.474, 9.25], [2.155, 2.976, 4.997], [6.726, 6.894, 5.266], [9.492, 2.658, 6.796], [8.563, 5.667, 6.879], [9.474, 4.981, 1.622], [3.777, 1.28, 6.653], [5.07, 5.258, 6.185], [10.553, 2.579, 4.736], [8.584, 8.746, 6.462], [0.433, 7.216, 8.866]], "Ti": [[2.599, 1.155, 5.326], [5.091, 6.081, 4.654], [9.646, 1.754, 8.337], [11.113, 10.329, 6.222], [8.479, 9.885, 7.88], [6.732, 5.646, 7.059], [8.557, 6.188, 0.611]]}}, "run_times": ["melt and quench on the learned potential PET-MAD-S 1.6 (with VASP's single points, to correct its pressure), 6 runs (97 to 102 atoms): 6,825 to 7,503 s each on 4 vCPUs (AMD EPYC).", "r²SCAN+rVV10 relaxation in VASP, 6 runs (97 to 102 atoms): 687 to 2,793 s each on 16 vCPUs (AMD EPYC, Intel Xeon).", "r²SCAN response to a field in VASP, 4 runs (97 to 102 atoms): 1,069 to 2,284 s each on 16 vCPUs (AMD EPYC, Intel Xeon).", "r²SCAN response to a field in VASP (again, by damped steps, as the Born charges had missed their sum rule), 2 runs (97 to 102 atoms): 1,536 to 2,725 s each on 16 vCPUs (AMD EPYC, Intel Xeon).", "r²SCAN+rVV10 force constants in VASP, 4 runs (97 to 102 atoms): 619 to 2,112 s each on 16 vCPUs (AMD EPYC).", "r²SCAN+rVV10 elastic constants in VASP, 6 runs (97 to 102 atoms): 1,884 to 2,644 s each on 16 vCPUs (AMD EPYC, Intel Xeon).", "HSE06 levels in VASP, 4 runs (97 to 102 atoms): 136 to 232 s each on 16 vCPUs (AMD EPYC).", "r²SCAN optical spectrum in VASP, 4 runs (97 to 102 atoms): 328 to 817 s each on 16 vCPUs (AMD EPYC)."]}